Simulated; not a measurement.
{"film": "amorphous In–Zn oxide (In:Zn = 2:1)", "defect": "an oxygen vacancy", "method": "Plane-wave PAW DFT in VASP 6.6.1, with the potentials In_d, Ga_d_GW, Zn, O and H, at 450 eV, in a periodic amorphous cell of about 72 metal atoms, made self-consistent at the one k-point (¼, ¼, ¼). Each run begins with a rough one in PBEsol, which in a charged cell gives a BRMIX warning, as it starts from neutral atoms. Every run is a single point at a structure that r²SCAN relaxed in our DFT code, in a cell that a learned potential had quenched. A defect's structure is a minimum from a search about one site. It needn't be the lowest there, nor its charge the stable one. The cell has one defect for about 100 O, and a uniform background cancels any charge. Its O are matched to the perfect film's by the least movement, which also names any vacant site, and a distance from the defect is from the nearest of that site and its H. The O K edge is the absorption of X-rays by one O's 1s electron, in the dipole approximation, as the mean of three polarisations. The cell is made self-consistent, without spin, with a whole 1s electron or half of one taken from that O and from the cell, in the meta-GGA r²SCAN or LAK. With that density held, the empty levels are found at four special k-points. A line's energy is its level, plus the cost in total energy of the whole hole in the same functional, plus one constant for each method, which puts crystalline ZnO's highest peak at 537.6 eV, the median of seven published spectra, which span 1.1 eV. Lines are Gaussians, 1 eV wide at half height, and there are no vibrations or excitations of a second electron. Everything is for 528 to 548 eV. The edge is where the cross-section first reaches 0.25 Mb, the mean energy is weighted by it, and a peak is a maximum that stands out by 3% of the highest. An initial-state shift is the depth of r²SCAN's 1s level with no hole, less the mean in the perfect cell. For that, the levels of the half of the atoms that lie furthest from the defect are aligned with the perfect cell's. The O is the hydroxyl's, or at a vacancy the one within 4 Å whose level the vacancy changes most, up or down. It's compared with the O at the same site of the perfect film. A film's spectrum would be the mean over all its O. The initial-state shifts aren't corrected for the charged defect's periodic images or background. In, Ga and Zn count as bonded to O within 2.65, 2.35 and 2.5 Å, and to H within 2.45, 2.2 and 2.25, and H to O within 1.3.", "film's_making": "The film is modelled by 8 cubic, periodic and stoichiometric cells of 168 atoms, with no surface and no hydrogen of their own. A learned potential cooled each from a melt, at 30 K/ps from 1,900 to 700 K, at no pressure. Most compositions were cooled more slowly, but those like this one then tend to crystallise. r²SCAN relaxed the cells to zero pressure, though a cube keeps a shear stress of about 1 GPa, and aged them: it put a vacancy (neutral, and +2) or a proton at each O, or a hydride beside each metal atom, relaxed, undid that and relaxed again, and kept any form that was over 0.04 eV lower with no O–O or metal–metal bond. A wider search can still find lower ones. A sputtered or ALD film isn't made so, and its structure may differ.", "known_errors": "At three sites in r²SCAN with a whole hole, a 3×3×3 mesh in place of the four k-points changed the cross-section by 1% on average, and moved the edge and peaks by at most 0.1 eV, though a faint peak can come or go. No larger cell was tried, and no second code has repeated a spectrum.", "lab_check": "Six measured peaks of crystalline β-Ga₂O₃, In₂O₃ and Mg(OH)₂ were compared with our nearest ones. On the scale that we had fixed beforehand, from the highest peaks of ZnO and MgO, r²SCAN's with a whole hole were 1.0 eV off on average, or 30% of the peaks' spacing, which misses our bar of 15%. That matched different peaks of MgO, so after seeing the spectra we set the scale here on ZnO alone. On it the miss is 0.5 eV (15%) with a whole hole in either functional, which is no fresh test. Half a hole does as well on the oxides, but gives no separate first peak in the hydroxide. The heights weren't checked, and we found no measured spectrum of a film like these or of a defect.", "series": "O K edges: oxygen vacancies in amorphous In–Zn oxide (In:Zn = 2:1)", "cell": {"name": "cell 8, site 105", "atoms_with_no_defect": "In48 Zn24 O96", "side_Å": 13.08, "film's_density_g/cm³": 6.48}, "charge": "+2", "metals_about_the_vacant_site_in_the_perfect_film": "In4", "atoms_within_4_Å_of_the_defect_or_described_below,_by_their_numbers_in_this_cell,_xyz_in_Å": "the vacant site: 0.00 0.00 0.00; In 2: -0.18 -1.52 -1.38; O 160: 0.53 0.59 2.14; In 10: -1.37 1.35 1.22; O 153: -0.11 0.33 -2.33; O 142: 1.67 -1.79 -0.44; In 42: 2.23 -0.39 1.14; O 78: -0.42 2.57 -0.12; In 20: 1.00 1.94 -1.45; O 124: 2.50 0.83 -0.49; O 122: -2.25 -1.50 -0.68; O 85: -2.09 -0.38 2.17; O 157: 0.14 -2.24 2.39; O 149: -2.96 1.49 -0.27; In 33: -1.90 -2.41 1.28; O 82: -0.50 -3.43 -0.05; In 18: -0.49 -0.63 3.66; Zn 57: -1.97 2.83 -1.62; In 45: 1.45 -3.46 0.90; In 3: -3.50 0.05 -1.67", "O": "atom 142", "is": "the most changed O within 4 Å", "neighbours_(and_how_many_O_each_metal_has)": "In at 2.09 Å (5 O), In at 2.15 Å (6 O), In at 2.18 Å (5 O), In at 2.31 Å (6 O)", "from_the_defect_Å": 2.48, "in_the_perfect_film": "In at 2.14 Å (6 O), In at 2.14 Å (6 O), In at 2.16 Å (6 O), In at 2.26 Å (6 O)", "moved_from_there_Å": 0.24, "initial-state_shift_in_r²SCAN_eV": 0.22, "of_which_the_change_from_the_perfect_film_eV": 0.7, "absorption_in_the_perfect_film": {"cross-section_in_Mb_at_every_0.5_eV_from_528_eV": {"r²SCAN, whole hole": "0.00 0.00 0.00 0.00 0.02 0.05 0.11 0.21 0.38 0.67 0.92 0.98 0.79 0.52 0.41 0.46 0.56 0.64 0.69 0.70 0.78 0.93 1.00 0.98 0.89 0.70 0.56 0.51 0.43 0.33 0.26 0.22 0.22 0.23 0.24 0.23 0.22 0.23 0.25 0.29 0.33", "r²SCAN, half a hole": "0.00 0.00 0.01 0.02 0.05 0.09 0.16 0.27 0.47 0.72 0.89 0.98 0.84 0.57 0.49 0.55 0.63 0.68 0.68 0.73 0.89 1.06 1.15 1.21 1.14 0.95 0.82 0.72 0.56 0.41 0.33 0.30 0.30 0.29 0.27 0.26 0.26 0.27 0.30 0.34 0.35", "LAK, whole hole": "0.00 0.00 0.00 0.01 0.02 0.05 0.11 0.21 0.38 0.67 0.90 0.95 0.77 0.51 0.41 0.46 0.54 0.61 0.66 0.67 0.75 0.89 0.94 0.92 0.86 0.69 0.55 0.50 0.43 0.33 0.26 0.23 0.22 0.23 0.24 0.23 0.22 0.23 0.25 0.30 0.34"}, "peaks_in_eV_(and_Mb)": {"r²SCAN, whole hole": "533.4 (0.99), 539.0 (1.00)", "r²SCAN, half a hole": "533.5 (0.98), 539.6 (1.21)", "LAK, whole hole": "533.3 (0.96), 539.0 (0.94)"}, "edge_eV": {"r²SCAN, whole hole": 531.65, "r²SCAN, half a hole": 531.44, "LAK, whole hole": 531.66}, "mean_energy_eV": {"r²SCAN, whole hole": 538.25, "r²SCAN, half a hole": 538.43, "LAK, whole hole": 538.27}}, "absorption_with_the_defect": {"cross-section_in_Mb_at_every_0.5_eV_from_528_eV": {"r²SCAN, whole hole": "0.00 0.00 0.00 0.00 0.02 0.07 0.16 0.32 0.56 0.75 0.91 0.92 0.77 0.65 0.61 0.57 0.51 0.55 0.63 0.63 0.60 0.64 0.77 0.84 0.81 0.72 0.58 0.45 0.39 0.34 0.31 0.30 0.30 0.29 0.26 0.25 0.25 0.25 0.26 0.28 0.33", "r²SCAN, half a hole": "0.00 0.00 0.00 0.02 0.05 0.11 0.23 0.40 0.57 0.81 0.99 0.96 0.84 0.74 0.70 0.64 0.64 0.71 0.73 0.68 0.67 0.77 0.90 1.00 1.01 0.91 0.74 0.61 0.48 0.41 0.39 0.39 0.39 0.34 0.30 0.29 0.28 0.28 0.29 0.31 0.37", "LAK, whole hole": "0.00 0.00 0.00 0.01 0.03 0.09 0.18 0.35 0.55 0.71 0.85 0.87 0.77 0.67 0.61 0.55 0.50 0.53 0.60 0.60 0.57 0.62 0.73 0.78 0.77 0.69 0.56 0.44 0.39 0.34 0.31 0.31 0.30 0.28 0.25 0.25 0.25 0.25 0.26 0.29 0.34"}, "peaks_in_eV_(and_Mb)": {"r²SCAN, whole hole": "533.2 (0.94), 537.2 (0.64), 539.6 (0.84)", "r²SCAN, half a hole": "533.2 (1.00), 536.8 (0.73), 539.8 (1.02)", "LAK, whole hole": "533.3 (0.88), 537.2 (0.61), 539.7 (0.78)"}, "edge_eV": {"r²SCAN, whole hole": 531.31, "r²SCAN, half a hole": 531.08, "LAK, whole hole": 531.24}, "mean_energy_eV": {"r²SCAN, whole hole": 538.13, "r²SCAN, half a hole": 538.22, "LAK, whole hole": 538.12}}, "change_from_the_perfect_film_eV": {"edge": {"r²SCAN, whole hole": -0.33, "r²SCAN, half a hole": -0.36, "LAK, whole hole": -0.42}, "mean energy": {"r²SCAN, whole hole": -0.12, "r²SCAN, half a hole": -0.21, "LAK, whole hole": -0.14}}, "run_times": ["r²SCAN ground state, with core levels and field gradients, in VASP, 2 runs (167 to 168 atoms): 753 to 854 s each on 16 vCPUs (AMD EPYC).", "r²SCAN single point with a core hole, and its absorption at that density, in VASP, 2 runs (167 to 168 atoms): 1,216 to 1,880 s each on 16 vCPUs (AMD EPYC, Intel Xeon).", "r²SCAN single point with half a core hole, and its absorption at that density, in VASP, 2 runs (167 to 168 atoms): 1,676 to 2,180 s each on 16 vCPUs (AMD EPYC).", "LAK single point with a core hole, and its absorption at that density, in VASP, 2 runs (167 to 168 atoms): 1,604 to 2,411 s each on 16 vCPUs (AMD EPYC, Intel Xeon).", "LAK ground state, with core levels and field gradients, in VASP, 2 runs (167 to 168 atoms): 599 to 877 s each on 16 vCPUs (AMD EPYC, Intel Xeon)."]}